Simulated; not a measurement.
{"subject": "A step of wet etching: the Si–N bond of SiF₃–N(SiH₃)₂, attacked in water by F⁻ with NH₄⁺, with 3 further water molecules", "context": "The cluster is a free molecule that stands for one site of silicon nitride, with no lattice to hold it. The etchant is met in ammonium fluoride. Clusters and etchants are crossed systematically, so this needn't be a workable etch, and one step's rate isn't a film's etch rate.", "cluster_smiles": "F[Si:1](F)(F)[N:2]([SiH3])[SiH3]", "etchant_smiles": "[F-:3].[NH4+]", "numbered_atoms": "1 is the centre, 2 leaves it, and 3 or an atom like it attacks. Protons on N, O, S and halogens are free to move, so the names are of the starting forms.", "total_charge": 0, "method": {"search": "A learned potential (OrbMol-v2), with a correction for the solvent that we fitted to DFT, searched at random for the complexes, intermediates and saddles, with protons passing directly or by way of the other molecules. It kept only paths on which the named etchant breaks the named bond, though a water may bind the centre too, and which leave the cluster's other bonds whole. So an attack by another of the molecules, on another bond or on a capping group may be faster. Most of that search ran on a quicker network that we taught to copy the potential, which then refined the lowest. All structures are closed shells, so no path by way of radicals, or of the solid's own electrons and holes, was searched.", "structures_and_vibrations": "B3LYP-D4 in PySCF, in a C-PCM continuum of water with SMD's radii (but at least 2 Å for metals), then converged the lowest candidates, followed each saddle downhill to both its ends by relaxations in short steps, and gave the vibrations, by differences of its forces. Its basis is def2-SVP on H to F, and def2-TZVP on heavier atoms without the main groups' f functions, with diffuse functions on N, chalcogens and halogens. Every structure, vibration and energy here is from DFT or beyond. ", "energies": "Final energies are single points by PySCF, in the def2-TZVPD basis with density fitting, in SMD's continuum of water at 25 °C, with SMD18's radii for Br and I and at least 2 Å for each metal. Elements past Kr have def2's scalar-relativistic core potentials, and there is no other relativity, no spin–orbit coupling and no counterpoise correction. The second continuum is C-PCM, with 1.2 times the van der Waals radii (1.32 Å for H, and at least 2.4 Å for metals) and no surface tensions. The values in a vacuum are on the same structures. There most ions with two or more negative charges don't bind their last electrons, which only the basis holds in. CCSD(T) is a composite estimate of its basis limit in a vacuum, with ωB97M-V's solvation energy added: Hartree–Fock in quadruple zeta, MP2's correlation extrapolated from triple and quadruple zeta (both by PySCF), and Psi4's DLPNO-CCSD(T) less its local MP2 in triple zeta, with its normal cut-offs, but for a tight one on pairs and looser ones on triples. The bases are jun-cc-pV(n+d)Z for H, B to F and Al to Cl, cc-pwCVnZ for the d block, and aug-cc-pwCVnZ less its highest diffuse shell for the heavier p block, with core potentials from Cu on. The d block's outer cores and the heavier p block's d shells are correlated, and other cores are frozen. On 14 small reactions of ours, the local approximation was 0.014 eV (0.6% of their mean size) from canonical CCSD(T) on average, and at most 0.04 eV (3%), and bound every complex a little too weakly.", "charges_and_bond_orders": "Charges, Wiberg's bond orders (both in intrinsic atomic orbitals) and frontier levels are ωB97M-V's in SMD. Atoms are numbered by their lines in that point's own structure, and angles are in degrees.", "free_energies": "A free energy adds to each method's energy the zero-point and thermal terms of a rigid rotor and harmonic oscillator, with Grimme's free-rotor entropy for soft modes, at 1 mol/L. Each state is the lowest arrangement that was found for it, with no symmetry number or entropy of conformers, so values are for one bond. Changes of conformer and of hydrogen bonds, the moves of protons away from an intermediate's centre or within the reactants' and products' complexes, and a metal's uptake of water are all taken to be fast.", "barriers_and_rates": "The barrier is the largest rise in free energy along the path, from the separate reactants, their complex, or any intermediate that is reached before that rise's top. B3LYP-D4, with estimated thermal terms, judges which minima off the path are so reached. But where such a minimum seemed deep enough to raise the barrier, and its way in lay within about 30 kJ/mol of that top, ωB97M-V at 25 °C settles it for all methods. Every method's barrier is along the path that is lowest by ωB97M-V, which needn't be its own lowest. Rates are Eyring's, with no tunnelling or recrossing. The continuum is that of pure water at 25 °C at every temperature, which is a rough stand-in for a hot or concentrated bath, and its own entropy is counted in the energy. Bringing molecules together costs a gas's entropy here, so a barrier from the separate reactants probably grows too fast with temperature, by roughly 15 kJ/mol in 100 K, and these rates give no reliable activation energy."}, "known_errors": "These calculations missed their check against measurements, in every method. On 31 measured rates of molecules in water, ωB97M-V's barriers are 13 kJ/mol (17%) off on average, which is over a hundredfold in rate. It orders 49 of 53 clearly different pairs of molecules' rates rightly, but its differences are about as far off as the measured ones are large. Against 19 etch rates of Si, Ge and their compounds, each taken as one site's barrier, it's 27 kJ/mol (30%) off, and orders only 16 of 21 clear pairs rightly, so it doesn't predict selectivities. Its 22 activation energies are 30 kJ/mol (51%) too low on average. No molecule tested an oxidation, fluoride's attack on Si, or any bond of Si or Ge but Si–O, and nothing tested HfO₂, ZrO₂, a low-k film or any III–V compound but AlN. For Si–N bonds, ωB97M-V's barriers are 38 kJ/mol (40%) too low on average against six etch rates of silicon nitride, and they wrongly make it faster than silica in dilute HF. In our own tests, three new searches in place of the one, with an earlier and less thorough way of following them up, moved 102 barriers by 4 kJ/mol (6%) on average, 13 of them by over 10, and by at most 26. Converging and vibrating the structures again in a triple-zeta basis on every atom moved 21 smaller cases' barriers by 1.2 kJ/mol (1.4%) on average, and by at most 4. The forces leave out the grid's response. Adding it, on a finer grid, moved 34 structures' free energies by 0.3 kJ/mol on average (0.4% of a typical barrier), and by at most 3.", "separate_reactants": {"about": "The zero of every level is the cluster alone at 1 mol/L, and the etchant together with its waters at 1 mol/L, each in the continuum. That leaves out the coming together of F⁻ and NH₄⁺ from a dilute bath, whose free energy is −6 kJ/mol by ωB97M-V at 1 mol/L, from three waters round each. The etchant's waters are arranged as in a further search, for forms with fewer hydrogen bonds, whose softer vibrations lower the free energy. ", "cluster": {"centre": "Si2", "centre's_charge": 2.08, "centre's_neighbours": [{"atoms": "Si2–N5", "group": "N(Si)(Si), which leaves", "length_ang": 1.675, "bond_order": 0.83, "charge": -1.36, "hydrogen_bonds_accepted": 0}, {"atoms": "Si2–F1", "group": "F", "length_ang": 1.591, "bond_order": 0.66, "charge": -0.56, "hydrogen_bonds_accepted": 0, "angle_from_the_leaving_atom": 114}, {"atoms": "Si2–F3", "group": "F", "length_ang": 1.592, "bond_order": 0.65, "charge": -0.56, "hydrogen_bonds_accepted": 0, "angle_from_the_leaving_atom": 110}, {"atoms": "Si2–F4", "group": "F", "length_ang": 1.592, "bond_order": 0.66, "charge": -0.56, "hydrogen_bonds_accepted": 0, "angle_from_the_leaving_atom": 114}], "highest_filled_eV": -10.519, "lowest_empty_eV": 0.73}, "etchant_with_its_waters": {"molecules": "F⁻ + NH₄⁺ + 3 H₂O", "highest_filled_eV": -11.274, "imaginary_modes_counted_as_real_per_cm": ["50i", "33i", "23i", "15i"]}}, "mechanism": "associative: the centre takes a new group, and the bond breaks afterwards", "lowest_path_found": [{"point": "held point 1", "what": "No lower saddle was found for this part, in which Si2–F8 forms. In its place this is the structure relaxed with Si2–F8 held apart, from which DFT falls to the bonded side when it's let go.", "force_left_on_that_bond_eV_per_ang": 0.13, "free_energy_at_25_C_kJ_per_mol": {"ωB97M-V": 38.2, "PBE0-D3(BJ)": 38.3, "r²SCAN-D4": 34.5, "LC-ωPBE-D3(BJ)": 40.8, "ωB97M-V in C-PCM": 39.0}, "energy_without_thermal_terms_by_ωB97M-V_kJ_per_mol": -32.3, "centre": "Si2", "centre's_charge": 2.06, "centre's_neighbours": [{"atoms": "Si2–N5", "group": "N(Si)(Si), which leaves", "length_ang": 1.676, "bond_order": 0.83, "charge": -1.35, "hydrogen_bonds_accepted": 0}, {"atoms": "Si2–F1", "group": "F", "length_ang": 1.593, "bond_order": 0.65, "charge": -0.57, "hydrogen_bonds_accepted": 0, "angle_from_the_leaving_atom": 115}, {"atoms": "Si2–F3", "group": "F", "length_ang": 1.597, "bond_order": 0.65, "charge": -0.57, "hydrogen_bonds_accepted": 0, "angle_from_the_leaving_atom": 111}, {"atoms": "Si2–F4", "group": "F", "length_ang": 1.587, "bond_order": 0.66, "charge": -0.56, "hydrogen_bonds_accepted": 0, "angle_from_the_leaving_atom": 114}, {"atoms": "Si2–F8", "group": "F", "length_ang": 3.276, "bond_order": 0, "charge": -0.67, "hydrogen_bonds_accepted": 3, "angle_from_the_leaving_atom": 76}]}, {"point": "intermediate 1", "what": "an adduct", "molecules": "Si₃H₆NF₄⁻ + NH₄⁺ + 3 H₂O", "free_energy_at_25_C_kJ_per_mol": {"ωB97M-V": -23.3, "PBE0-D3(BJ)": -17.3, "r²SCAN-D4": -22.7, "LC-ωPBE-D3(BJ)": -17.5, "ωB97M-V in C-PCM": -26.1}, "energy_without_thermal_terms_by_ωB97M-V_kJ_per_mol": -104.6, "centre": "Si2", "centre's_charge": 1.99, "centre's_neighbours": [{"atoms": "Si2–N5", "group": "N(Si)(Si), which leaves", "length_ang": 1.731, "bond_order": 0.74, "charge": -1.34, "hydrogen_bonds_accepted": 0}, {"atoms": "Si2–F1", "group": "F", "length_ang": 1.632, "bond_order": 0.6, "charge": -0.6, "hydrogen_bonds_accepted": 0, "angle_from_the_leaving_atom": 122}, {"atoms": "Si2–F3", "group": "F", "length_ang": 1.639, "bond_order": 0.6, "charge": -0.6, "hydrogen_bonds_accepted": 0, "angle_from_the_leaving_atom": 123}, {"atoms": "Si2–F4", "group": "F", "length_ang": 1.717, "bond_order": 0.48, "charge": -0.6, "hydrogen_bonds_accepted": 1, "angle_from_the_leaving_atom": 92}, {"atoms": "Si2–F8", "group": "F", "length_ang": 1.722, "bond_order": 0.48, "charge": -0.61, "hydrogen_bonds_accepted": 1, "angle_from_the_leaving_atom": 92}]}, {"point": "saddle 1", "what": "Between the two ends of its descents, Si2–O12 forms.", "unstable_mode_per_cm": "63i", "that_mode_mostly_changes": ["Si2–O12"], "free_energy_at_25_C_kJ_per_mol": {"ωB97M-V": 2.2, "PBE0-D3(BJ)": 14.6, "r²SCAN-D4": 5.6, "LC-ωPBE-D3(BJ)": 12.2, "ωB97M-V in C-PCM": -0.3}, "energy_without_thermal_terms_by_ωB97M-V_kJ_per_mol": -81.8, "centre": "Si2", "centre's_charge": 1.97, "centre's_neighbours": [{"atoms": "Si2–N5", "group": "N(Si)(Si), which leaves", "length_ang": 1.764, "bond_order": 0.69, "charge": -1.32, "hydrogen_bonds_accepted": 0}, {"atoms": "Si2–F1", "group": "F", "length_ang": 1.642, "bond_order": 0.58, "charge": -0.61, "hydrogen_bonds_accepted": 0, "angle_from_the_leaving_atom": 108}, {"atoms": "Si2–F3", "group": "F", "length_ang": 1.689, "bond_order": 0.51, "charge": -0.62, "hydrogen_bonds_accepted": 0, "angle_from_the_leaving_atom": 91}, {"atoms": "Si2–F4", "group": "F", "length_ang": 1.681, "bond_order": 0.55, "charge": -0.59, "hydrogen_bonds_accepted": 1, "angle_from_the_leaving_atom": 152}, {"atoms": "Si2–F8", "group": "F", "length_ang": 1.693, "bond_order": 0.51, "charge": -0.61, "hydrogen_bonds_accepted": 0, "angle_from_the_leaving_atom": 90}, {"atoms": "Si2–O12", "group": "OH₂", "length_ang": 2.751, "bond_order": 0.08, "charge": -0.74, "hydrogen_bonds_accepted": 1, "angle_from_the_leaving_atom": 80}]}, {"point": "intermediate 2", "what": "an adduct", "molecules": "Si₃H₈NOF₄⁻ + NH₄⁺ + 2 H₂O", "free_energy_at_25_C_kJ_per_mol": {"ωB97M-V": -2.5, "PBE0-D3(BJ)": 9.9, "r²SCAN-D4": -1.4, "LC-ωPBE-D3(BJ)": 7.0, "ωB97M-V in C-PCM": -4.7}, "energy_without_thermal_terms_by_ωB97M-V_kJ_per_mol": -93.5, "centre": "Si2", "centre's_charge": 1.93, "centre's_neighbours": [{"atoms": "Si2–N5", "group": "N(Si)(Si), which leaves", "length_ang": 1.813, "bond_order": 0.61, "charge": -1.33, "hydrogen_bonds_accepted": 0}, {"atoms": "Si2–F1", "group": "F", "length_ang": 1.683, "bond_order": 0.53, "charge": -0.64, "hydrogen_bonds_accepted": 0, "angle_from_the_leaving_atom": 97}, {"atoms": "Si2–F3", "group": "F", "length_ang": 1.727, "bond_order": 0.46, "charge": -0.6, "hydrogen_bonds_accepted": 1, "angle_from_the_leaving_atom": 91}, {"atoms": "Si2–F4", "group": "F", "length_ang": 1.693, "bond_order": 0.5, "charge": -0.62, "hydrogen_bonds_accepted": 0, "angle_from_the_leaving_atom": 92}, {"atoms": "Si2–F8", "group": "F", "length_ang": 1.716, "bond_order": 0.5, "charge": -0.61, "hydrogen_bonds_accepted": 1, "angle_from_the_leaving_atom": 172}, {"atoms": "Si2–O12", "group": "OH₂", "length_ang": 1.948, "bond_order": 0.36, "charge": -0.69, "hydrogen_bonds_accepted": 0, "angle_from_the_leaving_atom": 88}]}, {"point": "saddle 2", "what": "Between the two ends of its descents, H19 moves from N9 to N5.", "unstable_mode_per_cm": "1072i", "that_mode_mostly_changes": ["N9–H19", "N5–H19"], "free_energy_at_25_C_kJ_per_mol": {"ωB97M-V": 16.1, "PBE0-D3(BJ)": 21.2, "r²SCAN-D4": 5.2, "LC-ωPBE-D3(BJ)": 19.6, "ωB97M-V in C-PCM": 14.2}, "energy_without_thermal_terms_by_ωB97M-V_kJ_per_mol": -61.9, "centre": "Si2", "centre's_charge": 1.94, "centre's_neighbours": [{"atoms": "Si2–N5", "group": "NH(Si)(Si), which leaves", "length_ang": 1.888, "bond_order": 0.52, "charge": -1.19, "hydrogen_bonds_accepted": 0}, {"atoms": "Si2–F1", "group": "F", "length_ang": 1.679, "bond_order": 0.52, "charge": -0.64, "hydrogen_bonds_accepted": 0, "angle_from_the_leaving_atom": 93}, {"atoms": "Si2–F3", "group": "F", "length_ang": 1.69, "bond_order": 0.51, "charge": -0.63, "hydrogen_bonds_accepted": 0, "angle_from_the_leaving_atom": 94}, {"atoms": "Si2–F4", "group": "F", "length_ang": 1.712, "bond_order": 0.49, "charge": -0.61, "hydrogen_bonds_accepted": 1, "angle_from_the_leaving_atom": 91}, {"atoms": "Si2–F8", "group": "F", "length_ang": 1.69, "bond_order": 0.51, "charge": -0.63, "hydrogen_bonds_accepted": 0, "angle_from_the_leaving_atom": 92}, {"atoms": "Si2–O10", "group": "OH₂", "length_ang": 1.889, "bond_order": 0.42, "charge": -0.69, "hydrogen_bonds_accepted": 0, "angle_from_the_leaving_atom": 179}], "other_changing_bonds": [{"atoms": "N5–H19", "length_ang": 1.264, "bond_order": 0.46}, {"atoms": "N9–H19", "length_ang": 1.356, "bond_order": 0.38}]}, {"point": "intermediate 3", "what": "an adduct", "molecules": "Si₃H₉NOF₄ + NH₃ + 2 H₂O", "free_energy_at_25_C_kJ_per_mol": {"ωB97M-V": 4.6, "PBE0-D3(BJ)": 13.2, "r²SCAN-D4": 3.1, "LC-ωPBE-D3(BJ)": 9.5, "ωB97M-V in C-PCM": 0.3}, "energy_without_thermal_terms_by_ωB97M-V_kJ_per_mol": -76.4, "centre": "Si2", "centre's_charge": 1.97, "centre's_neighbours": [{"atoms": "Si2–N5", "group": "NH(Si)(Si), which leaves", "length_ang": 2.02, "bond_order": 0.4, "charge": -1.09, "hydrogen_bonds_accepted": 0}, {"atoms": "Si2–F1", "group": "F", "length_ang": 1.674, "bond_order": 0.52, "charge": -0.63, "hydrogen_bonds_accepted": 0, "angle_from_the_leaving_atom": 88}, {"atoms": "Si2–F3", "group": "F", "length_ang": 1.687, "bond_order": 0.5, "charge": -0.62, "hydrogen_bonds_accepted": 0, "angle_from_the_leaving_atom": 88}, {"atoms": "Si2–F4", "group": "F", "length_ang": 1.678, "bond_order": 0.54, "charge": -0.63, "hydrogen_bonds_accepted": 0, "angle_from_the_leaving_atom": 87}, {"atoms": "Si2–F8", "group": "F", "length_ang": 1.677, "bond_order": 0.54, "charge": -0.62, "hydrogen_bonds_accepted": 0, "angle_from_the_leaving_atom": 179}, {"atoms": "Si2–O12", "group": "OH₂", "length_ang": 1.824, "bond_order": 0.44, "charge": -0.72, "hydrogen_bonds_accepted": 0, "angle_from_the_leaving_atom": 86}], "imaginary_modes_counted_as_real_per_cm": ["26i"]}, {"point": "saddle 3", "what": "Between the two ends of its descents, H19 moves from O11 to N9 and H26 moves from O12 to O11.", "unstable_mode_per_cm": "787i", "that_mode_mostly_changes": ["O12–H26", "O11–H26", "N9–H19", "O11–H19"], "free_energy_at_25_C_kJ_per_mol": {"ωB97M-V": 6.8, "PBE0-D3(BJ)": 10.8, "r²SCAN-D4": -3.0, "LC-ωPBE-D3(BJ)": 7.9, "ωB97M-V in C-PCM": 3.3}, "energy_without_thermal_terms_by_ωB97M-V_kJ_per_mol": -68.4, "centre": "Si2", "centre's_charge": 1.96, "centre's_neighbours": [{"atoms": "Si2–N5", "group": "NH(Si)(Si), which leaves", "length_ang": 2.039, "bond_order": 0.38, "charge": -1.09, "hydrogen_bonds_accepted": 0}, {"atoms": "Si2–F1", "group": "F", "length_ang": 1.682, "bond_order": 0.52, "charge": -0.64, "hydrogen_bonds_accepted": 0, "angle_from_the_leaving_atom": 88}, {"atoms": "Si2–F3", "group": "F", "length_ang": 1.694, "bond_order": 0.5, "charge": -0.62, "hydrogen_bonds_accepted": 0, "angle_from_the_leaving_atom": 88}, {"atoms": "Si2–F4", "group": "F", "length_ang": 1.688, "bond_order": 0.53, "charge": -0.64, "hydrogen_bonds_accepted": 0, "angle_from_the_leaving_atom": 87}, {"atoms": "Si2–F8", "group": "F", "length_ang": 1.685, "bond_order": 0.53, "charge": -0.62, "hydrogen_bonds_accepted": 1, "angle_from_the_leaving_atom": 179}, {"atoms": "Si2–O12", "group": "OH₂", "length_ang": 1.778, "bond_order": 0.5, "charge": -0.78, "hydrogen_bonds_accepted": 0, "angle_from_the_leaving_atom": 87}], "other_changing_bonds": [{"atoms": "N9–H19", "length_ang": 1.443, "bond_order": 0.32}, {"atoms": "O11–H19", "length_ang": 1.106, "bond_order": 0.54}, {"atoms": "O11–H26", "length_ang": 1.208, "bond_order": 0.42}, {"atoms": "O12–H26", "length_ang": 1.202, "bond_order": 0.42}]}, {"point": "intermediate 4", "what": "an adduct", "molecules": "Si₃H₈NOF₄⁻ + NH₄⁺ + 2 H₂O", "free_energy_at_25_C_kJ_per_mol": {"ωB97M-V": -25.3, "PBE0-D3(BJ)": -13.9, "r²SCAN-D4": -23.7, "LC-ωPBE-D3(BJ)": -19.6, "ωB97M-V in C-PCM": -30.0}, "energy_without_thermal_terms_by_ωB97M-V_kJ_per_mol": -116.0, "centre": "Si2", "centre's_charge": 1.95, "centre's_neighbours": [{"atoms": "Si2–N5", "group": "NH(Si)(Si), which leaves", "length_ang": 2.051, "bond_order": 0.37, "charge": -1.1, "hydrogen_bonds_accepted": 0}, {"atoms": "Si2–F1", "group": "F", "length_ang": 1.702, "bond_order": 0.49, "charge": -0.63, "hydrogen_bonds_accepted": 0, "angle_from_the_leaving_atom": 87}, {"atoms": "Si2–F3", "group": "F", "length_ang": 1.685, "bond_order": 0.53, "charge": -0.64, "hydrogen_bonds_accepted": 0, "angle_from_the_leaving_atom": 176}, {"atoms": "Si2–F4", "group": "F", "length_ang": 1.705, "bond_order": 0.5, "charge": -0.62, "hydrogen_bonds_accepted": 0, "angle_from_the_leaving_atom": 85}, {"atoms": "Si2–F8", "group": "F", "length_ang": 1.708, "bond_order": 0.48, "charge": -0.62, "hydrogen_bonds_accepted": 1, "angle_from_the_leaving_atom": 87}, {"atoms": "Si2–O12", "group": "OH", "length_ang": 1.736, "bond_order": 0.58, "charge": -0.9, "hydrogen_bonds_accepted": 1, "angle_from_the_leaving_atom": 90}]}, {"point": "saddle 4", "what": "Between the two ends of its descents, Si2–N5 breaks.", "unstable_mode_per_cm": "72i", "that_mode_mostly_changes": ["Si2–N5"], "free_energy_at_25_C_kJ_per_mol": {"ωB97M-V": -20.5, "PBE0-D3(BJ)": -8.8, "r²SCAN-D4": -20.9, "LC-ωPBE-D3(BJ)": -11.7, "ωB97M-V in C-PCM": -22.8}, "energy_without_thermal_terms_by_ωB97M-V_kJ_per_mol": -103.8, "centre": "Si2", "centre's_charge": 2.0, "centre's_neighbours": [{"atoms": "Si2–N5", "group": "NH(Si)(Si), which leaves", "length_ang": 2.642, "bond_order": 0.12, "charge": -1.15, "hydrogen_bonds_accepted": 0}, {"atoms": "Si2–F1", "group": "F", "length_ang": 1.699, "bond_order": 0.51, "charge": -0.61, "hydrogen_bonds_accepted": 1, "angle_from_the_leaving_atom": 83}, {"atoms": "Si2–F3", "group": "F", "length_ang": 1.67, "bond_order": 0.56, "charge": -0.62, "hydrogen_bonds_accepted": 0, "angle_from_the_leaving_atom": 77}, {"atoms": "Si2–F4", "group": "F", "length_ang": 1.676, "bond_order": 0.53, "charge": -0.62, "hydrogen_bonds_accepted": 0, "angle_from_the_leaving_atom": 83}, {"atoms": "Si2–F8", "group": "F", "length_ang": 1.646, "bond_order": 0.57, "charge": -0.62, "hydrogen_bonds_accepted": 0, "angle_from_the_leaving_atom": 174}, {"atoms": "Si2–O10", "group": "OH", "length_ang": 1.691, "bond_order": 0.65, "charge": -0.89, "hydrogen_bonds_accepted": 1, "angle_from_the_leaving_atom": 83}]}, {"point": "the products' complex", "molecules": "SiHOF₄⁻ + Si₂H₇N + NH₄⁺ + 2 H₂O", "free_energy_at_25_C_kJ_per_mol": {"ωB97M-V": -39.2, "PBE0-D3(BJ)": -36.3, "r²SCAN-D4": -43.2, "LC-ωPBE-D3(BJ)": -32.5, "ωB97M-V in C-PCM": -45.7}, "energy_without_thermal_terms_by_ωB97M-V_kJ_per_mol": -122.6, "centre": "Si2", "centre's_charge": 2.04, "centre's_neighbours": [{"atoms": "Si2–N5", "group": "NH(Si)(Si), which leaves", "length_ang": 3.926, "bond_order": 0, "charge": -1.17, "hydrogen_bonds_accepted": 1}, {"atoms": "Si2–F1", "group": "F", "length_ang": 1.71, "bond_order": 0.5, "charge": -0.64, "hydrogen_bonds_accepted": 1}, {"atoms": "Si2–F3", "group": "F", "length_ang": 1.64, "bond_order": 0.59, "charge": -0.6, "hydrogen_bonds_accepted": 0}, {"atoms": "Si2–F4", "group": "F", "length_ang": 1.687, "bond_order": 0.52, "charge": -0.65, "hydrogen_bonds_accepted": 0}, {"atoms": "Si2–F8", "group": "F", "length_ang": 1.637, "bond_order": 0.6, "charge": -0.6, "hydrogen_bonds_accepted": 0}, {"atoms": "Si2–O12", "group": "OH", "length_ang": 1.656, "bond_order": 0.71, "charge": -0.9, "hydrogen_bonds_accepted": 1}]}], "barrier": {"at_25_C_kJ_per_mol": {"ωB97M-V": 39.4, "PBE0-D3(BJ)": 38.6, "r²SCAN-D4": 34.5, "LC-ωPBE-D3(BJ)": 40.8, "ωB97M-V in C-PCM": 40.3}, "range_over_the_methods_kJ_per_mol": 6.3, "that_range_as_percent_of_ωB97M-V's_barrier": 16, "by_ωB97M-V_it_runs": "from intermediate 1 to saddle 2", "its_parts_by_ωB97M-V_kJ_per_mol": {"energy_in_a_vacuum": 23.1, "the_continuum": 19.7, "zero_point_energy": -10.0, "thermal_enthalpy": -4.9, "minus_T_times_entropy": 11.6}, "the_same_rise_by_the_structures'_B3LYP-D4_kJ_per_mol": 43.8}, "rates": [{"celsius": 25, "barrier_by_ωB97M-V_kJ_per_mol": 39.4, "log10_of_the_rate_per_second_with_1_mol_per_L_of_etchant_with_its_parts_together": {"ωB97M-V": 5.9, "PBE0-D3(BJ)": 6.0, "r²SCAN-D4": 6.7, "LC-ωPBE-D3(BJ)": 5.6, "ωB97M-V in C-PCM": 5.7}}, {"celsius": 80, "barrier_by_ωB97M-V_kJ_per_mol": 49.9, "log10_of_the_rate_per_second_with_1_mol_per_L_of_etchant_with_its_parts_together": {"ωB97M-V": 5.5, "PBE0-D3(BJ)": 5.5, "r²SCAN-D4": 6.0, "LC-ωPBE-D3(BJ)": 5.1, "ωB97M-V in C-PCM": 5.4}}], "no_reactants'_complex": "By ωB97M-V at 25 °C, the lowest that was found lies above both the separate reactants and a saddle or held point that leads on from it, so it's left out, and the path starts from the separate reactants.", "ways_into_side_wells": [{"from": "the reactants' complex", "to": "an adduct", "point": "saddle 5", "what": "Between the two ends of its descents, Si2–O11 forms and H26 moves from O11 to F8.", "unstable_mode_per_cm": "124i", "that_mode_mostly_changes": ["Si2–O11"], "free_energy_at_25_C_kJ_per_mol": {"ωB97M-V": 47.5, "PBE0-D3(BJ)": 51.8, "r²SCAN-D4": 45.6, "LC-ωPBE-D3(BJ)": 53.4, "ωB97M-V in C-PCM": 44.5}, "energy_without_thermal_terms_by_ωB97M-V_kJ_per_mol": -27.0, "centre": "Si2", "centre's_charge": 2.02, "centre's_neighbours": [{"atoms": "Si2–N5", "group": "N(Si)(Si), which leaves", "length_ang": 1.69, "bond_order": 0.81, "charge": -1.35, "hydrogen_bonds_accepted": 0}, {"atoms": "Si2–F1", "group": "F", "length_ang": 1.597, "bond_order": 0.65, "charge": -0.57, "hydrogen_bonds_accepted": 0, "angle_from_the_leaving_atom": 119}, {"atoms": "Si2–F3", "group": "F", "length_ang": 1.627, "bond_order": 0.6, "charge": -0.59, "hydrogen_bonds_accepted": 0, "angle_from_the_leaving_atom": 103}, {"atoms": "Si2–F4", "group": "F", "length_ang": 1.6, "bond_order": 0.64, "charge": -0.57, "hydrogen_bonds_accepted": 0, "angle_from_the_leaving_atom": 119}, {"atoms": "Si2–O11", "group": "OH₂", "length_ang": 2.4, "bond_order": 0.17, "charge": -0.73, "hydrogen_bonds_accepted": 1, "angle_from_the_leaving_atom": 87}], "other_imaginary_modes_counted_as_real_per_cm": ["6i"]}, {"from": "the reactants' complex", "to": "an adduct", "point": "held point 2", "what": "No lower saddle was found for this part, in which Si2–O10 forms. In its place this is the structure relaxed with Si2–O10 held apart, from which DFT falls to the bonded side when it's let go.", "force_left_on_that_bond_eV_per_ang": 0.08, "free_energy_at_25_C_kJ_per_mol": {"ωB97M-V": 50.0, "PBE0-D3(BJ)": 49.5, "r²SCAN-D4": 46.3, "LC-ωPBE-D3(BJ)": 52.5, "ωB97M-V in C-PCM": 49.1}, "energy_without_thermal_terms_by_ωB97M-V_kJ_per_mol": -25.5, "centre": "Si2", "centre's_charge": 2.06, "centre's_neighbours": [{"atoms": "Si2–N5", "group": "N(Si)(Si), which leaves", "length_ang": 1.677, "bond_order": 0.84, "charge": -1.35, "hydrogen_bonds_accepted": 0}, {"atoms": "Si2–F1", "group": "F", "length_ang": 1.588, "bond_order": 0.66, "charge": -0.56, "hydrogen_bonds_accepted": 0, "angle_from_the_leaving_atom": 114}, {"atoms": "Si2–F3", "group": "F", "length_ang": 1.597, "bond_order": 0.65, "charge": -0.57, "hydrogen_bonds_accepted": 0, "angle_from_the_leaving_atom": 111}, {"atoms": "Si2–F4", "group": "F", "length_ang": 1.592, "bond_order": 0.65, "charge": -0.56, "hydrogen_bonds_accepted": 0, "angle_from_the_leaving_atom": 115}, {"atoms": "Si2–O10", "group": "OH₂", "length_ang": 3.367, "bond_order": 0, "charge": -0.84, "hydrogen_bonds_accepted": 0, "angle_from_the_leaving_atom": 82}]}, {"from": "an adduct", "to": "an adduct", "point": "saddle 6", "what": "Between the two ends of its descents, H25 moves from O11 to O12.", "unstable_mode_per_cm": "578i", "that_mode_mostly_changes": ["O12–H25", "O11–H25"], "free_energy_at_25_C_kJ_per_mol": {"ωB97M-V": 17.4, "PBE0-D3(BJ)": 11.5, "r²SCAN-D4": 3.8, "LC-ωPBE-D3(BJ)": 13.0, "ωB97M-V in C-PCM": 17.8}, "energy_without_thermal_terms_by_ωB97M-V_kJ_per_mol": -60.9, "centre": "Si2", "centre's_charge": 1.97, "centre's_neighbours": [{"atoms": "Si2–N5", "group": "N(Si)(Si), which leaves", "length_ang": 1.74, "bond_order": 0.72, "charge": -1.33, "hydrogen_bonds_accepted": 0}, {"atoms": "Si2–F1", "group": "F", "length_ang": 1.703, "bond_order": 0.49, "charge": -0.63, "hydrogen_bonds_accepted": 0, "angle_from_the_leaving_atom": 92}, {"atoms": "Si2–F3", "group": "F", "length_ang": 1.64, "bond_order": 0.6, "charge": -0.6, "hydrogen_bonds_accepted": 0, "angle_from_the_leaving_atom": 120}, {"atoms": "Si2–F4", "group": "F", "length_ang": 1.705, "bond_order": 0.49, "charge": -0.63, "hydrogen_bonds_accepted": 0, "angle_from_the_leaving_atom": 92}, {"atoms": "Si2–O11", "group": "OH₂", "length_ang": 1.703, "bond_order": 0.61, "charge": -0.78, "hydrogen_bonds_accepted": 0, "angle_from_the_leaving_atom": 123}], "other_changing_bonds": [{"atoms": "O11–H25", "length_ang": 1.192, "bond_order": 0.42}, {"atoms": "O12–H25", "length_ang": 1.222, "bond_order": 0.41}], "other_imaginary_modes_counted_as_real_per_cm": ["22i", "11i"]}, {"from": "intermediate 2", "to": "an adduct", "point": "saddle 7", "what": "Between the two ends of its descents, Si2–F8 breaks, H24 moves from O10 to F8 and H25 moves from O11 to O10.", "unstable_mode_per_cm": "87i", "that_mode_mostly_changes": ["Si2–F8"], "free_energy_at_25_C_kJ_per_mol": {"ωB97M-V": 53.3, "PBE0-D3(BJ)": 59.0, "r²SCAN-D4": 46.0, "LC-ωPBE-D3(BJ)": 57.3, "ωB97M-V in C-PCM": 51.4}, "energy_without_thermal_terms_by_ωB97M-V_kJ_per_mol": -28.1, "centre": "Si2", "centre's_charge": 1.95, "centre's_neighbours": [{"atoms": "Si2–N5", "group": "N(Si)(Si), which leaves", "length_ang": 1.74, "bond_order": 0.69, "charge": -1.34, "hydrogen_bonds_accepted": 0}, {"atoms": "Si2–F1", "group": "F", "length_ang": 1.679, "bond_order": 0.53, "charge": -0.61, "hydrogen_bonds_accepted": 0, "angle_from_the_leaving_atom": 99}, {"atoms": "Si2–F3", "group": "F", "length_ang": 1.657, "bond_order": 0.58, "charge": -0.61, "hydrogen_bonds_accepted": 0, "angle_from_the_leaving_atom": 107}, {"atoms": "Si2–F4", "group": "F", "length_ang": 1.663, "bond_order": 0.55, "charge": -0.61, "hydrogen_bonds_accepted": 0, "angle_from_the_leaving_atom": 101}, {"atoms": "Si2–F8", "group": "F", "length_ang": 2.788, "bond_order": 0.09, "charge": -0.7, "hydrogen_bonds_accepted": 2, "angle_from_the_leaving_atom": 179}, {"atoms": "Si2–O11", "group": "OH₂", "length_ang": 1.8, "bond_order": 0.49, "charge": -0.71, "hydrogen_bonds_accepted": 0, "angle_from_the_leaving_atom": 103}], "other_changing_bonds": [{"atoms": "O10–H25", "length_ang": 1.539, "bond_order": 0.18}, {"atoms": "O11–H25", "length_ang": 1.027, "bond_order": 0.64}]}], "net_reaction": {"about": "That bond's reaction with the neutral reagent, between separate molecules in the continuum with no explicit water, each at 1 mol/L but for water, which is pure. Against eight measured equilibria, ωB97M-V's net reactions are 28 kJ/mol (109%) too favourable for the four in which HF replaces a borate's OH, and 6 (47%) off on average for the rest. Against the NBS tables (Wagman et al., J. Phys. Chem. Ref. Data 11, Suppl. 2, 1982), ωB97M-V in SMD hydrates a lone HF 14 kJ/mol (43%) too weakly, and a water 4 kJ/mol (16%) too strongly, which by itself makes the side with HF too high.", "smiles": "F + F[Si](F)(F)N([SiH3])[SiH3] >> F[Si](F)(F)F + [SiH3]N[SiH3]", "free_energy_at_25_C_kJ_per_mol": {"ωB97M-V": -50.0, "PBE0-D3(BJ)": -47.3, "r²SCAN-D4": -57.0, "LC-ωPBE-D3(BJ)": -43.2, "CCSD(T)": -53.4, "ωB97M-V in C-PCM": -51.4}, "energy_without_thermal_terms_by_ωB97M-V_kJ_per_mol": -40.1}, "other_saddles_or_held_points": {"about": "These are the structures' own B3LYP-D4 energies, with no thermal terms, above the separate reactants. None is on the paths above.", "list": [{"between": ["an adduct", "an adduct"], "is_a_saddle": true, "energy_kJ_per_mol": -51.0, "changing_bonds_ang": ["N–H 1.33", "F–H 1.12"]}, {"between": ["intermediate 4", "an adduct"], "is_a_saddle": true, "energy_kJ_per_mol": -34.7, "changing_bonds_ang": ["Si–F 2.63"]}, {"between": ["intermediate 4", "intermediate 2"], "is_a_saddle": true, "energy_kJ_per_mol": -33.9, "changing_bonds_ang": ["N–H 1.25", "O–H 1.57", "O–H 1.28", "O–H 1.02"]}]}, "starts_in_the_search": 9533, "series": ["Si–N(SiH₃)₂, with NH₂ or F on the centre, in which what changes is the number of F groups on the centre", "SiF₃ bound to N, in which what changes is the group that leaves", "SiF₃ bound to SiH₃ through a bridge, in which what changes is the bridge", "SiF₃–N(SiH₃)₂ with each etchant"], "structures_ang": {"the separate cluster": ["F -1.927 -1.935 0.408", "Si -1.650 -0.385 0.175", "F -2.467 0.034 -1.125", "F -2.358 0.335 1.406", "N -0.030 0.000 -0.006", "Si 1.137 -0.373 1.275", "Si 0.601 0.782 -1.466", "H 1.771 0.876 1.752", "H 2.174 -1.291 0.753", "H 0.373 -1.018 2.368", "H 2.046 0.982 -1.212", "H 0.401 -0.089 -2.646", "H -0.073 2.082 -1.682"], "held point 1": ["F 1.826 -0.423 0.873", "Si 1.139 0.816 1.602", "F 2.338 1.484 2.418", "F 0.150 0.216 2.689", "N 0.424 1.931 0.575", "Si -1.319 2.121 0.304", "Si 1.429 3.096 -0.307", "F -1.215 -0.900 0.103", "N 0.439 -0.903 -1.913", "O 1.702 -3.285 -0.985", "O -3.819 -0.894 0.150", "O -0.082 -3.020 1.081", "H -2.080 1.519 1.413", "H -1.547 3.590 0.285", "H -1.718 1.590 -1.015", "H 2.787 2.520 -0.440", "H 0.811 3.300 -1.637", "H 1.493 4.387 0.414", "H -0.017 -1.015 -2.824", "H 1.031 -1.738 -1.710", "H 1.023 -0.062 -1.936", "H -0.288 -0.831 -1.137", "H 2.599 -3.188 -0.629", "H 1.107 -3.274 -0.192", "H -4.073 -0.222 0.799", "H -2.824 -0.875 0.144", "H -0.571 -2.216 0.744", "H -0.746 -3.723 1.131"], "intermediate 1": ["F 2.685 2.128 -0.329", "Si 1.415 1.117 -0.161", "F -0.010 1.825 0.230", "F 1.030 1.358 -1.817", "N 1.581 -0.593 -0.373", "Si 1.140 -1.325 -1.904", "Si 2.229 -1.567 0.932", "F 1.761 1.007 1.522", "N -0.640 0.589 2.969", "O -3.135 0.548 -0.760", "O -1.919 -1.005 1.106", "O -1.572 1.851 -2.607", "H 1.230 -2.796 -1.734", "H -0.255 -1.009 -2.291", "H 2.050 -0.946 -3.012", "H 1.303 -1.675 2.085", "H 3.539 -1.064 1.409", "H 2.444 -2.936 0.403", "H -1.135 -0.019 2.262", "H -1.169 1.456 3.113", "H -0.561 0.093 3.864", "H 0.303 0.819 2.613", "H -3.811 0.064 -1.258", "H -2.574 0.988 -1.447", "H -2.324 -0.462 0.380", "H -1.304 -1.609 0.663", "H -0.638 1.692 -2.363", "H -1.665 1.471 -3.494"], "saddle 1": ["F 0.342 -1.301 2.974", "Si 0.496 -0.821 1.412", "F 1.302 -2.212 0.894", "F 2.005 -0.084 1.476", "N -0.962 -1.312 0.548", "Si -2.270 -0.181 0.368", "Si -1.062 -2.931 -0.080", "F -0.154 0.724 1.654", "N 0.611 2.797 -0.285", "O -0.515 -0.780 -3.147", "O 2.284 2.621 2.001", "O 1.053 0.172 -1.092", "H -3.356 -0.858 -0.389", "H -2.859 0.256 1.661", "H -1.907 1.029 -0.411", "H -0.162 -3.186 -1.235", "H -0.804 -3.967 0.951", "H -2.449 -3.148 -0.571", "H 0.751 1.835 -0.681", "H -0.368 2.906 -0.003", "H 0.845 3.510 -0.983", "H 1.228 2.895 0.552", "H -1.449 -0.523 -3.084", "H -0.531 -1.750 -3.159", "H 3.215 2.863 1.881", "H 2.262 1.646 1.920", "H 0.486 -0.196 -1.811", "H 1.966 -0.005 -1.362"], "intermediate 2": ["F -0.962 1.451 2.138", "Si -0.590 0.130 1.164", "F -0.112 1.168 -0.130", "F -0.945 -0.983 2.389", "N -2.229 -0.075 0.417", "Si -2.665 0.898 -0.941", "Si -3.352 -1.147 1.175", "F 1.039 0.149 1.705", "N 2.095 1.475 -1.730", "O 2.497 -1.734 -0.708", "O 3.443 0.511 0.554", "O 0.018 -1.374 0.085", "H -2.552 2.361 -0.694", "H -4.090 0.638 -1.281", "H -1.880 0.591 -2.169", "H -3.721 -0.757 2.563", "H -2.890 -2.560 1.215", "H -4.618 -1.144 0.392", "H 2.162 0.811 -2.509", "H 2.821 1.257 -1.017", "H 2.216 2.429 -2.085", "H 1.173 1.380 -1.260", "H 3.040 -1.050 -0.253", "H 2.827 -2.587 -0.385", "H 4.198 0.698 1.130", "H 2.645 0.493 1.126", "H 0.980 -1.479 -0.206", "H -0.549 -1.549 -0.682"], "saddle 2": ["F 0.077 -1.479 -0.312", "Si -0.099 -0.029 -1.138", "F -0.445 1.353 -2.048", "F -1.255 0.475 0.020", "N 1.279 0.816 -0.162", "Si 1.229 2.596 -0.174", "Si 2.909 0.149 -0.434", "F 0.978 -0.552 -2.331", "N 0.724 0.183 2.319", "O -1.490 -0.874 -2.098", "O -3.027 -2.483 -0.794", "O -2.537 -1.318 1.620", "H 2.195 3.050 0.859", "H -0.116 3.078 0.192", "H 1.661 3.141 -1.479", "H 3.484 0.638 -1.706", "H 2.887 -1.324 -0.385", "H 3.757 0.649 0.678", "H 1.020 0.516 1.038", "H 1.509 0.320 2.960", "H -0.063 0.739 2.665", "H 0.447 -0.801 2.365", "H -2.064 -0.265 -2.590", "H -2.092 -1.530 -1.592", "H -2.931 -2.171 0.143", "H -2.688 -3.392 -0.801", "H -3.299 -0.881 2.031", "H -2.050 -0.603 1.158"], "intermediate 3": ["F -0.677 -1.158 -1.343", "Si 0.359 0.151 -1.220", "F 1.297 1.527 -0.948", "F 0.189 0.523 -2.847", "N -1.268 1.299 -0.878", "Si -2.275 0.816 0.551", "Si -0.900 3.074 -0.898", "F 1.716 -0.803 -1.468", "N 1.441 -3.729 -0.556", "O 1.851 1.424 2.116", "O 0.375 -2.473 1.546", "O 0.397 -0.131 0.583", "H -1.704 1.479 1.739", "H -3.627 1.362 0.287", "H -2.352 -0.645 0.693", "H -0.117 3.412 0.303", "H -2.217 3.754 -0.817", "H -0.242 3.435 -2.164", "H 0.758 -3.041 0.782", "H 2.288 -4.286 -0.423", "H 1.690 -2.915 -1.126", "H 0.794 -4.298 -1.107", "H 1.508 2.329 2.042", "H 1.751 1.196 3.054", "H -0.533 -2.785 1.680", "H 0.366 -1.091 0.973", "H -1.846 1.118 -1.712", "H 0.978 0.455 1.159"], "saddle 3": ["F -0.651 -1.182 -1.375", "Si 0.396 0.122 -1.202", "F 1.343 1.505 -0.953", "F 0.208 0.526 -2.830", "N -1.244 1.282 -0.852", "Si -2.202 0.770 0.593", "Si -0.877 3.051 -0.869", "F 1.752 -0.831 -1.510", "N 1.373 -3.671 -0.530", "O 1.773 1.527 2.140", "O 0.379 -2.424 1.452", "O 0.428 -0.191 0.547", "H -1.597 1.391 1.786", "H -3.557 1.342 0.393", "H -2.311 -0.693 0.696", "H -0.081 3.384 0.326", "H -2.188 3.742 -0.773", "H -0.228 3.422 -2.138", "H 0.787 -3.036 0.625", "H 2.186 -4.260 -0.336", "H 1.674 -2.899 -1.134", "H 0.704 -4.236 -1.058", "H 1.443 2.408 1.901", "H 1.521 1.417 3.071", "H -0.544 -2.695 1.583", "H 0.383 -1.298 1.012", "H -1.833 1.102 -1.678", "H 0.962 0.424 1.114"], "intermediate 4": ["F -2.330 0.298 -2.011", "Si -1.564 1.020 -0.673", "F -2.878 2.026 -0.354", "F -0.891 2.202 -1.701", "N 0.086 -0.100 -1.153", "Si -0.306 -1.633 -2.005", "Si 1.386 0.858 -1.954", "F -0.654 1.652 0.627", "N -0.671 -1.246 2.453", "O 1.802 -0.717 1.220", "O 1.753 1.929 1.878", "O -2.105 -0.244 0.388", "H -1.479 -2.293 -1.407", "H -0.500 -1.336 -3.439", "H 0.875 -2.516 -1.851", "H 0.978 1.206 -3.327", "H 1.751 2.025 -1.134", "H 2.562 -0.046 -2.040", "H -0.789 -0.675 3.296", "H -0.920 -2.216 2.670", "H -1.287 -0.873 1.672", "H 0.319 -1.193 2.131", "H 2.663 -1.158 1.178", "H 0.510 -0.380 -0.249", "H 1.593 2.090 2.821", "H 0.867 1.953 1.461", "H -2.746 -0.844 -0.014", "H 1.972 0.210 1.516"], "saddle 4": ["F -1.531 -0.909 -1.233", "Si -1.540 0.461 -0.228", "F -2.848 -0.221 0.555", "F -1.397 1.544 1.043", "N -0.415 -1.211 1.481", "Si 1.146 -1.697 0.849", "Si -0.572 -0.534 3.091", "F -2.385 1.432 -1.254", "N 1.566 2.420 0.872", "O 0.062 0.811 -0.640", "O -1.132 -1.050 -3.938", "O 1.258 -0.041 -2.976", "H 2.104 -0.596 1.095", "H 1.654 -2.906 1.554", "H 1.053 -2.019 -0.589", "H 0.351 0.618 3.201", "H -0.177 -1.523 4.133", "H -1.970 -0.136 3.352", "H -1.133 -1.922 1.306", "H 1.560 2.063 1.834", "H 2.534 2.455 0.536", "H 1.176 3.369 0.868", "H 0.978 1.781 0.249", "H 0.446 0.429 -1.463", "H -1.448 -1.000 -3.012", "H -1.663 -0.399 -4.421", "H 0.480 -0.420 -3.449", "H 1.843 -0.797 -2.816"], "the products' complex": ["F -1.046 0.051 2.406", "Si 0.519 -0.574 2.693", "F 1.109 0.950 2.550", "F 2.070 -1.140 3.038", "N -1.156 1.673 -0.057", "Si -2.635 2.465 -0.523", "Si 0.450 2.087 -0.596", "F 0.020 -1.056 4.175", "N 2.463 -1.864 -0.515", "O -1.320 -1.134 -0.692", "O 0.617 -1.553 -2.615", "O 0.437 -1.575 1.375", "H -2.872 3.741 0.203", "H -3.774 1.556 -0.244", "H -2.557 2.757 -1.974", "H 0.331 2.548 -2.000", "H 1.072 3.171 0.208", "H 1.325 0.895 -0.532", "H 3.139 -1.093 -0.479", "H 1.802 -1.793 0.295", "H 1.892 -1.796 -1.391", "H 2.967 -2.756 -0.487", "H -1.381 -0.153 -0.588", "H -2.235 -1.450 -0.749", "H -0.159 -1.454 -2.014", "H -1.180 1.299 0.902", "H -0.326 -1.466 0.761", "H 0.425 -2.336 -3.153"], "saddle 5": ["F -2.326 1.156 -1.337", "Si -1.080 0.248 -1.754", "F -1.591 -0.237 -3.220", "F -1.079 -1.185 -1.043", "N 0.395 0.997 -2.097", "Si 1.028 2.406 -1.255", "Si 1.354 0.408 -3.458", "F 1.233 -0.630 1.538", "N -0.407 -2.685 1.585", "O -2.665 -0.929 1.593", "O -0.645 0.732 0.556", "O 1.190 -0.029 4.090", "H 1.946 2.039 -0.154", "H -0.080 3.240 -0.742", "H 1.792 3.180 -2.264", "H 2.772 0.715 -3.158", "H 1.173 -1.056 -3.584", "H 0.970 1.069 -4.727", "H -0.368 -3.252 0.732", "H -0.267 -3.294 2.397", "H 0.335 -1.924 1.559", "H -1.335 -2.214 1.649", "H -2.041 -0.240 1.270", "H -2.951 -0.621 2.466", "H -0.727 1.594 0.991", "H 0.145 0.251 0.971", "H 1.249 -0.238 3.120", "H 1.980 0.499 4.278"], "held point 2": ["F -2.218 -0.814 -1.545", "Si -0.910 0.063 -1.753", "F -1.139 0.865 -3.115", "F -0.929 1.195 -0.635", "N 0.501 -0.842 -1.832", "Si 0.754 -2.415 -1.052", "Si 1.881 -0.279 -2.797", "F 0.294 0.533 2.623", "N 2.193 1.163 1.048", "O -1.085 -1.331 1.307", "O -1.775 2.096 2.471", "O -3.492 0.217 1.440", "H -0.519 -3.149 -0.944", "H 1.675 -3.141 -1.964", "H 1.424 -2.266 0.257", "H 1.767 1.189 -2.950", "H 1.895 -0.936 -4.123", "H 3.115 -0.624 -2.055", "H 2.920 1.682 1.551", "H 1.843 1.745 0.280", "H 1.380 0.901 1.723", "H 2.609 0.311 0.656", "H -2.946 0.956 1.808", "H -0.531 -0.678 1.800", "H -0.960 1.530 2.579", "H -1.967 -0.906 1.287", "H -1.995 2.404 3.362", "H -3.784 0.531 0.572"], "saddle 6": ["F -2.572 0.148 -0.551", "Si -1.293 -0.784 -1.180", "F -2.372 -1.643 -2.068", "F -0.050 -1.819 -1.718", "N -0.517 0.619 -1.858", "Si -1.193 2.199 -1.540", "Si 0.933 0.417 -2.813", "F 0.893 -0.706 3.240", "N 1.825 0.839 1.328", "O 1.076 -2.566 1.376", "O -1.010 -1.329 0.408", "O -1.435 -0.252 2.515", "H -2.536 2.398 -2.137", "H -0.288 3.205 -2.151", "H -1.258 2.502 -0.088", "H 2.085 -0.068 -2.010", "H 0.736 -0.486 -3.972", "H 1.306 1.749 -3.352", "H 1.490 0.233 2.138", "H 1.082 1.493 1.058", "H 2.657 1.373 1.600", "H 2.054 0.247 0.523", "H 1.068 -1.980 2.178", "H 0.892 -3.461 1.700", "H -1.305 -0.752 1.408", "H -0.204 -1.893 0.628", "H -1.563 0.706 2.419", "H -0.497 -0.391 2.916"], "saddle 7": ["F -0.956 -0.750 0.049", "Si -0.160 0.721 -0.096", "F -1.562 1.479 0.361", "F 0.698 2.080 0.334", "N -0.074 0.816 -1.831", "Si 0.869 2.086 -2.559", "Si -0.898 -0.389 -2.781", "F -0.237 0.543 2.685", "N -2.568 -0.467 2.482", "O 2.265 0.457 2.621", "O 1.341 -0.178 0.328", "O 1.347 -2.756 -0.058", "H 0.327 3.434 -2.254", "H 2.285 2.049 -2.113", "H 0.845 1.903 -4.031", "H -2.346 -0.453 -2.463", "H -0.325 -1.747 -2.587", "H -0.756 -0.035 -4.214", "H -3.294 0.253 2.560", "H -2.598 -0.870 1.539", "H -1.587 -0.034 2.627", "H -2.754 -1.202 3.172", "H 2.624 -0.302 3.105", "H 1.282 0.495 2.847", "H 1.834 0.058 1.198", "H 1.335 -1.183 0.207", "H 2.238 -3.080 -0.267", "H 0.825 -2.928 -0.860"]}, "run_times": ["search by a learned potential (OrbMol-v2) plus a model of solvation (28 atoms): 766 s on 32 vCPUs (AMD EPYC).", "convergence of saddles, with the descents to their ends, by B3LYP-D4 in C-PCM water, in PySCF, 12 runs (28 atoms): 560 to 851 s each on 8 vCPUs (AMD EPYC, Intel Xeon).", "relaxation of the lowest candidates by B3LYP-D4 in C-PCM water, in PySCF, 6 runs (28 atoms): 503 to 622 s each on 8 vCPUs (AMD EPYC, Intel Xeon).", "vibrations by B3LYP-D4 in C-PCM water, in PySCF, 15 runs (28 atoms): 435 to 844 s each on 32 vCPUs (AMD EPYC, Intel Xeon).", "def2-TZVPD single points in PySCF, in four functionals in SMD water, and in ωB97M-V also in C-PCM and a vacuum, 23 runs (2 to 28 atoms): 11 to 1,645 s each on 4 vCPUs (AMD EPYC, Intel Xeon).", "search by a learned potential (OrbMol-v2) plus a model of solvation, 3 runs (13 to 15 atoms): 105 to 397 s each on 16 vCPUs (AMD EPYC).", "relaxation of the lowest candidates by B3LYP-D4 in C-PCM water, in PySCF, 9 runs (2 to 15 atoms): 12 to 225 s each on 4 vCPUs (AMD EPYC, Intel Xeon).", "vibrations by B3LYP-D4 in C-PCM water, in PySCF (13 atoms): 154 s on 16 vCPUs (Intel Xeon).", "vibrations by B3LYP-D4 in C-PCM water, in PySCF, 4 runs (2 to 15 atoms): 7 to 250 s each on 4 vCPUs (AMD EPYC).", "search by a learned potential (OrbMol-v2) plus a model of solvation, 3 runs (2 to 10 atoms): 11 to 133 s each on 4 vCPUs (AMD EPYC, Intel Xeon)."]}